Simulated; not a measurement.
{"formula": "Tl2TiF6", "space_group": "P-3m1", "property": "effective masses", "method": {"name": "r²SCAN without spin–orbit coupling or phonons, as the bare bands' conductivity masses, averaged over each edge's carriers at 300 K", "program": "The DFT code and BoltzTraP2 26.3.1"}, "notes": ["A carrier's mass is the harmonic mean over directions.", "The distance to the next band is the least at one k-point, among the states within 0.1 eV of the edge.", "A density-of-states mass gives the effective density of states at 300 K, and can lie under the conductivity mass where a band isn't parabolic.", "Spin–orbit coupling on its heavy atoms can change the masses markedly.", "The remaining notes are on the crystal's structure and ground state.", "The gap of a halide in r²SCAN is typically 25 to 35% too narrow, by our tests."], "caution": "Some of these results are doubtful; see the notes after them.", "structure": {"cell": {"a": 5.923, "c": 4.777}, "sites": [["Tl", "2d", "1/3", "2/3", 0.311], ["Ti", "1a", 0, 0, 0], ["F", "6i", 0.1515, 0.8485, 0.7797]], "relaxed_in": "r²SCAN", "starting_structure": "a calculated one from the Materials Project"}, "values": {"electron_mass_mₑ": 18, "electron_masses_by_direction_mₑ": {"in the ab plane": 14, "along c": 42}, "electron_density_of_states_mass_mₑ": 16, "effective_density_of_conduction_states_at_300_K_per_cm3": 1.5e+21, "conduction_bottom_at": "Γ", "distance_to_the_next_conduction_band_eV": 0.0, "hole_mass_mₑ": 1.8, "hole_masses_by_direction_mₑ": {"in the ab plane": 1.6, "along c": 2.9}, "hole_density_of_states_mass_mₑ": 4.6, "effective_density_of_valence_states_at_300_K_per_cm3": 2.5e+20, "valence_top_at": "L", "distance_to_the_next_valence_band_eV": 0.0}, "ground_state": {"method": "r²SCAN", "program": "dft", "energy_above_hull_meV_per_atom": 0, "magnetic_order": "none"}, "notes_on_the_results": {"on_the_method": {"known_error": "We have no test on bands as narrow as its electrons', whose masses depend strongly on the functional, and whose real carriers often hop as small polarons, while in our tests the holes' masses of nine semiconductors were 13% off HSE06's."}}, "run_times": {"this_property": ["r²SCAN single point with band energies, 2 runs (9 atoms, 80 k-points): 8 s (bands at 53 k-points) and 9 s (bands at 152 k-points) on 4 vCPUs (AMD EPYC).", "r²SCAN single point with band energies, 3 runs (9 atoms, 80 k-points): from 6 s (bands at 233 k-points) to 11 s (bands at 320 k-points) on 16 vCPUs (AMD EPYC), summing to 25 s.", "BoltzTraP2, band interpolation and Boltzmann transport (9 atoms, 5 bands, 398 irreducible k-points): 8 s on 4 vCPUs (AMD EPYC).", "Together these used 8.3 vCPU-minutes."]}}